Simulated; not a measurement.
{"formula": "Ti3Ni12Sb", "space_group": "P4/mmm", "property": "relaxed structure and formation energy", "method": {"name": "r²SCAN", "program": "dft", "known_error": "On alloys and other crystals with few anions or none in our tests, it missed measured formation enthalpies by 0.05 eV per atom and volumes by 1.5% on average. Its competing phases and elements may have used any of our builds. Put on one zero, their energies agreed within 0.13 meV per atom in nine of ten, but about one magnetic run in fifty ended in another state."}, "notes": ["A learned potential took the relaxation's first steps, and DFT finished it. No distortion of lower symmetry was looked for, except any that an order of spins or orbitals brings, so the crystal may be unstable against one.", "The values with spin–orbit coupling rest on a further run, with no atom moved. All the others leave it out.", "The hull is built from a list of measured and predicted phases of these elements, in the same method. Most of those were relaxed by a learned potential and then loosely by DFT, which in a few left the potential's cell as it was.", "In our tests the cohesive energies of 22 transition metals missed by 0.4 eV per atom on average, and a compound carries its elements' errors in proportion.", "The states at the Fermi level are averaged over about 0.1 eV.", "A label such as Ti1 counts that element's sites, in the structure's order.", "The formation energy is relative to ω-Ti (lower in r²SCAN than its usual form), ferromagnetic fcc Ni and rhombohedral Sb.", "Our list of phases has no other structure of this formula, so none was compared."], "structure": {"cell": {"a": 3.604, "c": 14.398}, "sites": [["Ti", "1a", 0, 0, 0], ["Ti", "2g", 0, 0, 0.2456], ["Ni", "1c", 0.5, 0.5, 0], ["Ni", "1d", 0.5, 0.5, 0.5], ["Ni", "2h", 0.5, 0.5, 0.2458], ["Ni", "4i", 0, 0.5, 0.1225], ["Ni", "4i", 0, 0.5, 0.3673], ["Sb", "1b", 0, 0, 0.5]], "relaxed_in": "r²SCAN", "before_relaxation": {"source": "a calculated one from the Alexandria database", "space_group": "P4/mmm", "cell": {"a": 3.64, "c": 14.567}, "sites": [["Ti", "1a", 0, 0, 0], ["Ti", "2g", 0, 0, 0.2455], ["Ni", "1c", 0.5, 0.5, 0], ["Ni", "1d", 0.5, 0.5, 0.5], ["Ni", "2h", 0.5, 0.5, 0.2457], ["Ni", "4i", 0, 0.5, 0.1223], ["Ni", "4i", 0, 0.5, 0.367], ["Sb", "1b", 0, 0, 0.5]]}}, "values": {"formation_energy_eV_per_atom": -0.361, "energy_above_hull_meV_per_atom": 20, "cohesive_energy_eV_per_atom": 4.89, "band_gap_eV": 0.0, "states_at_fermi_level_per_eV_per_atom": 0.4, "unenhanced_sommerfeld_coefficient_mJ_per_K2_per_mol_of_atoms": 0.95, "density_g_per_cm3": 8.61, "volume_Å3_per_atom": 11.69, "magnetic_order": "none", "formation_energy_with_spin_orbit_eV_per_atom": -0.361, "band_gap_with_spin_orbit_eV": 0.0, "states_at_fermi_level_with_spin_orbit_per_eV_per_atom": 0.39, "dimensions_of_bonding": 3, "is_polar": false, "nearest_neighbours_Å": {"Ni–Ni": 2.51, "Ti–Ni": 2.51, "Ni–Sb": 2.55}, "neighbours": {"Ti1 and Ti2": "12 Ni at 2.51 to 2.55 Å [cuboctahedron]", "Ni1, Ni3 and Ni4": "8 Ni at 2.51 to 2.55 Å and 4 Ti at 2.52 to 2.55 Å [cuboctahedron]", "Ni2": "4 Sb at 2.55 Å and 8 Ni at 2.63 Å [cuboctahedron]", "Ni5": "8 Ni (2 at 2.51, 4 at 2.55 and 2 at 2.63 Å), 2 Ti at 2.51 Å and 2 Sb at 2.63 Å [cuboctahedron]", "Sb": "12 Ni (4 at 2.55 and 8 at 2.63 Å) [cuboctahedron]"}, "shortest_distances_of_other_pairs_Å": {"Ti–Ti": 3.54, "Sb–Sb": 3.6, "Ti–Sb": 3.66}, "lowest_mixture_of_other_formulas": [{"formula": "TiNi3", "space_group": "P6_3/mmc", "share_of_atoms": 0.75, "formation_energy_eV_per_atom": -0.465, "structure_is_from": "the Materials Project"}, {"formula": "NiSb", "space_group": "P6_3/mmc", "share_of_atoms": 0.125, "formation_energy_eV_per_atom": -0.255, "structure_is_from": "the Materials Project"}, {"formula": "Ni", "share_of_atoms": 0.125}], "energy_above_that_mixture_meV_per_atom": 20}, "notes_on_the_results": {"notes": ["The relaxed crystal is itself among the listed phases, one from Alexandria.", "No lower state came from starting with parallel or opposed spins."]}, "run_times": {"relaxation_and_ground_state": ["The learned potential PET-OMat, first guess at the structure, which DFT may not use (16 atoms): 7 s on 4 vCPUs (AMD EPYC).", "r²SCAN single point, 8 runs (16 atoms): from 13 s (196 k-points, light settings) to 56 s (196 k-points, spin-polarised, light settings) on 4 vCPUs (Intel Xeon), summing to 3.5 min.", "r²SCAN single point, 4 runs: from 16 s (16 atoms, 196 k-points, spin-polarised, light settings) to 57 s (32 atoms, 100 k-points, spin-polarised, light settings) on 16 vCPUs, summing to 2.5 min.", "r²SCAN relaxation (16 atoms, 200 k-points, 5 steps): 15 s on 16 vCPUs (Intel Xeon).", "r²SCAN single point with band energies (16 atoms, 256 k-points, bands at 141 k-points): 10 s on 16 vCPUs (AMD EPYC).", "r²SCAN single point with density of states (16 atoms, 98 k-points, 784-point k-mesh for the density of states): 14 s on 16 vCPUs (Intel Xeon).", "r²SCAN+SOC single point with density of states (16 atoms, 98 k-points, 784-point k-mesh for the density of states): 47 s on 16 vCPUs (Intel Xeon).", "Together these used 78 vCPU-minutes."]}}